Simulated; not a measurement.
{"formula": "FeSbSe", "space_group": "P2_1/c", "property": "self-trapping of a carrier as a small polaron", "of": {"carrier": "hole"}, "method": {"name": "r²SCAN supercell at one k-point, searched from several distortions in PBEsol, with the carrier's self-interaction avoided by taking its energy from an orbital of the distorted, neutral cell and its forces from a run with a twentieth of it", "program": "VASP 6.6.1, with our DFT code for the permittivities", "known_error": "In 34 cases in oxides and halides, of which only three were free holes, it agreed with measurement on whether a carrier traps itself."}, "notes": ["A starting distortion around a single atom was calculated for Fe and Se, and for no other element. The ions of Fe are kept low-spin, and the method hasn't been tested on them.", "The values leave out spin–orbit coupling."], "caution": "The crystal's structure or ground state is in some doubt; see the notes after the results.", "structure": {"cell": {"a": 6.205, "b": 6.099, "c": 6.211, "beta": 113.35}, "sites": [["Fe", "4e", 0.2096, 0.0089, 0.202], ["Sb", "4e", 0.3569, 0.638, 0.1248], ["Se", "4e", 0.1461, 0.1376, 0.8278]], "relaxed_in": "r²SCAN", "starting_structure": "a calculated one from the Materials Project"}, "values": {"trapping_energy_eV": 0.0}, "ground_state": {"method": "r²SCAN", "program": "our DFT code", "energy_above_hull_meV_per_atom": 137, "magnetic_order": "none"}, "notes_on_the_results": {"notes": ["The supercell has 72 atoms, and its images lie 11.5 Å apart. In that cell, at one mean-value k-point, away from Γ, VASP relaxed five starting distortions with PBEsol, in which none bound the hole, and then the likeliest of them with r²SCAN. In r²SCAN, at that k-point, the undistorted cell's highest filled orbital is 76% on Fe, 12% on Se and 12% on Sb, counting only what lies within spheres about the atoms.", "No self-trapped hole was found. From the likeliest starting structure it spread too far to count as localised in both functionals, even when the forces that it exerts on the atoms were artificially increased. So the trapping energy is given as 0. A large polaron, wider than the cell, isn't ruled out.", "The remaining notes are on the crystal's structure and ground state.", "Without spin–orbit coupling, a narrow gap in r²SCAN of a compound of Sb, Te, Hg or Tl can be too wide as well as too narrow."]}, "run_times": {"this_property": ["Our DFT code, r²SCAN single point (12 atoms, 48 k-points): 12 s on 4 vCPUs (AMD EPYC).", "Our DFT code, r²SCAN DFPT Γ-point phonons, permittivity and Born charges with their ground state (12 atoms, 180 k-points, further k-points of its own for the field's response): 4.6 min on 16 vCPUs (Intel Xeon)."]}}